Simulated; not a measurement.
{"formula": "PCl5", "space_group": "P4/n", "property": "relaxed structure and formation energy", "method": {"name": "r²SCAN+rVV10", "program": "dft", "known_error": "On crystals of molecules or chains in our tests, it missed measured formation enthalpies by 0.07 eV per atom and volumes by 3% on average. Its competing phases and elements may have used any of our builds. Put on one zero, their energies agreed within 0.13 meV per atom in nine of ten, but about one magnetic run in fifty ended in another state."}, "notes": ["A learned potential took the relaxation's first steps, and DFT finished it. No distortion of lower symmetry was looked for, except any that an order of spins or orbitals brings, so the crystal may be unstable against one.", "The hull is built from a list of measured and predicted phases of these elements, in the same method. Most of those were relaxed by a learned potential and then loosely by DFT, which in a few left the potential's cell as it was.", "The cohesive energy is relative to free atoms, and not to free molecules.", "A label such as P1 counts that element's sites, in the structure's order.", "The formation energy is relative to black P (measured enthalpies usually start from red P or else from white P, which lies higher) and Cl₂ molecules.", "A real form can lie above another if it is made at high pressure or temperature. DFT can also misrank two forms, as r²SCAN puts rutile above anatase, and hcp Co above bcc.", "In a crystal of molecules, the gap in r²SCAN+rVV10 was typically 35 to 45% narrower than by G₀W₀ in our tests."], "structure": {"origin_choice": 2, "cell": {"a": 9.059, "c": 7.504}, "sites": [["P", "2a", 0.25, 0.75, 0], ["P", "2c", 0.25, 0.25, 0.3822], ["Cl", "2c", 0.25, 0.25, 0.0972], ["Cl", "2c", 0.25, 0.25, 0.675], ["Cl", "8g", 0.0268, 0.1686, 0.3865], ["Cl", "8g", 0.0811, 0.7998, 0.1493]], "relaxed_in": "r²SCAN+rVV10", "before_relaxation": {"source": "a measured one from the Crystallography Open Database", "space_group": "P4/n", "origin_choice": 2, "cell": {"a": 9.22, "c": 7.44}, "sites": [["P", "2a", 0.25, 0.75, 0], ["P", "2c", 0.25, 0.25, 0.3815], ["Cl", "2c", 0.25, 0.25, 0.0953], ["Cl", "2c", 0.25, 0.25, 0.6722], ["Cl", "8g", 0.0386, 0.1627, 0.3846], ["Cl", "8g", 0.0875, 0.7921, 0.1488]]}}, "values": {"formation_energy_eV_per_atom": -0.817, "energy_above_hull_meV_per_atom": 8, "cohesive_energy_eV_per_atom": 2.5, "band_gap_eV": 2.17, "gap_is_direct": true, "least_direct_gap_eV": 2.17, "density_g_per_cm3": 2.25, "volume_Å3_per_atom": 25.66, "magnetic_order": "none", "dimensions_of_bonding": 0, "is_polar": false, "nearest_neighbours_Å": {"P–Cl": 1.95}, "neighbours": {"P1": "4 Cl at 1.95 Å", "P2": "6 Cl (1 at 2.14, 4 at 2.15 and 1 at 2.20 Å)", "Cl1": "1 P at 2.14 Å", "Cl2": "1 P at 2.20 Å", "Cl3": "1 P at 2.15 Å", "Cl4": "1 P at 1.95 Å"}, "lowest_mixture_of_other_formulas": [{"formula": "PCl7", "space_group": "Pnma", "share_of_atoms": 0.667, "formation_energy_eV_per_atom": -0.673, "structure_is_by_analogy": true}, {"formula": "PCl3", "space_group": "P2_12_12_1", "share_of_atoms": 0.333, "formation_energy_eV_per_atom": -0.875, "structure_is_by_analogy": true}], "energy_above_that_mixture_meV_per_atom": -76}, "measured": ["Measured at an unlisted temperature: a = 9.220 Å and c = 7.440 Å (Preiss, Zeitschrift für anorganische und allgemeine Chemie 380, 51, 1971; COD 1538496). The relaxed volume is 2.6% smaller. In the measured cell, the relaxed fractional coordinates put every atom within 0.13 Å of its measured place. One P atom's 4 nearest Cl in the measured crystal lie at a mean of 1.90 Å, and in the relaxed one the same atoms lie at a mean of 1.95 Å. Either the calculation or the measurement may be at fault, since published coordinates are often much less sure than the cell.", "Measured: density 2.11 g/cm³ (tetragonal, X-ray density, X-ray diffraction).", "Measured: density 2.12 g/cm³ (tetragonal).", "Measured: formation enthalpy -443.5 kJ/mol (298 K).", "Measured: formation enthalpy -106 kcal/mol (relative to white phosphorus)."], "notes_on_the_results": {"notes": ["The strongest bonds, judged by their lengths, form separate PCl₆ and PCl₄ groups, and the shortest contact between those is Cl–Cl at 3.17 Å. That joins two of one kind of part, and not parts of different kinds.", "The crystal lies 8 meV per atom above another structure of this formula, one from the Materials Project in space group C2/m, made of separate Cl, PCl₄ and PCl₆ groups. That structure has a formation energy of −0.825 eV per atom and 24.8 Å³ per atom, and is listed with 18 atoms in its primitive cell. On its own mesh of k-points, that structure's gap is 2.3 eV in r²SCAN+rVV10.", "No moments survive from a start with parallel spins.", "The band gap is direct, at Γ."]}, "run_times": {"relaxation_and_ground_state": ["r²SCAN+rVV10 single point (24 atoms, 3×3×3 k-mesh, spin-polarised): 22 s on 16 vCPUs (Intel Xeon).", "r²SCAN+rVV10 relaxation, 2 runs (24 atoms): 15 s (72 k-points, 2 steps) and 17 s (3×3×3 k-mesh, 8 steps) on 16 vCPUs (Intel Xeon).", "r²SCAN+rVV10 single point with band energies, 2 runs (24 atoms, 3×3×3 k-mesh): 9 s (bands at 12 k-points) and 12 s (bands at 30 k-points) on 16 vCPUs (Intel Xeon).", "Together these used 20 vCPU-minutes."]}}